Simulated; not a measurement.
{"formula": "Ca2Mg3Zn", "space_group": "P6_3/mmc", "property": "orbital make-up of the electronic states", "method": {"name": "r²SCAN, with Löwdin's projections of the states", "program": "our DFT code", "known_error": "In our tests on 61 crystals, our DFT code and VASP agreed within 0.05 eV on a centre and 1 point on a share nine times in ten, but another choice of orbitals often changes a share by 10 to 60% of itself, and typically moves a centre by 0.1 eV, or by 0.3 for an early metal's d and 0.7 for a metal's p."}, "notes": ["Our DFT code projects the states on free atoms' orbitals, made orthogonal by Löwdin's method, and our own script averages over energy, so counts and shares are approximate.", "A shell's centre is the mean energy of the middle 80% of its filled states, over all its element's atoms, and its marks are the means around their 10% and 90% points. Its count includes its share of the bonds, so a formally empty shell has one too.", "In our tests against measurement (in arXiv:1505.05245 and arXiv:2007.11150), r²SCAN put the d states of Zn and Cd 1.6 to 3.2 eV too high.", "Energies are from the Fermi level, and states are counted down to −17 eV. A shell may have gaps between its marks, so its centre is a mean and needn't be a level. Weight in a distant band can pull a mark far out, and the centre too.", "Densities of states are of both spins, and are converged to about 5%, except beside narrow peaks and in dips. Those at the Fermi level are averaged over about 0.1 eV, so beside a steep edge they take in its tail.", "The empty d shell of Ca is projected on for the shares, and not for the counts.", "The d shell of Ca is wide enough to take in part of the neighbours' states, so its weight at the Fermi level can be too high."], "caution": "Some of these results are doubtful; see the notes after them.", "structure": {"cell": {"a": 6.098, "c": 9.574}, "sites": [["Ca", "4f", "1/3", "2/3", 0.0584], ["Mg", "6h", 0.8365, 0.673, 0.25], ["Zn", "2a", 0, 0, 0]], "relaxed_in": "r²SCAN", "starting_structure": "a calculated one from the Alexandria database"}, "values": {"filled_shells": {"Zn 3d": {"electrons_per_atom": 10.0, "centre_eV": -7.12, "lower_mark_eV": -7.2, "upper_mark_eV": -7.1}}, "states_at_the_fermi_level_per_eV_per_atom": 0.56, "mean_states_per_eV_per_atom_in_ranges_from_the_fermi_level": {"−1.5 to 0 eV": 0.51, "−0.3 to 0 eV": 0.66, "0 to 0.3 eV": 0.45, "0 to 1.5 eV": 0.61}, "shares_at_the_fermi_level_percent": {"Ca 3d": 39, "the rest": 60}, "states_at_the_fermi_level_per_eV_per_atom_of_its_element": {"Ca 3d": 0.66, "Zn 3d": 0.004}}, "ground_state": {"method": "r²SCAN", "program": "our DFT code", "energy_above_hull_meV_per_atom": 19, "magnetic_order": "none"}, "notes_on_the_results": {"notes": ["Within 1.5 eV of the Fermi level the density of states, per eV and atom and averaged over about 0.1 eV, is highest (0.89) at +1.40 eV. Within 1.5 eV of the Fermi level it is lowest (0.37) at −1.35 eV.", "The rest of the states lies in shells that aren't named, such as most elements' outer s, or in no orbital, as between the atoms. At the Fermi level it is so large that the named shells are a poor description. Most metals' empty p shells aren't projected on, so their neighbours' counts and shares take in part of that weight."]}, "run_times": {"this_property": ["Our DFT code, r²SCAN single point with density of states, 2 runs (12 atoms, 196 k-points, 1,183-point k-mesh for the density of states): 15 s each on 16 vCPUs (AMD EPYC).", "Of these, the runs added for the analysis of the shells (methods run: r²SCAN) used 4.0 vCPU-minutes.", "Of these, the runs added for the analysis of the Fermi level (methods run: r²SCAN) used 4.0 vCPU-minutes.", "A calculation may also rest on runs that weren't added for it."]}}